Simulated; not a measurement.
{"conductor": "Hf (hcp)", "boundary": "(30-32)[1-210] symmetric tilt boundary", "disorientation_deg": 40, "series": ["The resistance of grain boundaries in Hf (hcp): symmetric tilt about [1-210]", "The resistance of grain boundaries in Hf (hcp): twins by 180° about the boundary's normal", "The resistance of the (30-32)[1-210] symmetric tilt boundary in hcp conductors"], "method": "Landauer transmission at zero bias between two semi-infinite perfect crystals, from plane-wave PAW DFT in our DFT code, in r²SCAN, PBEsol, LAK (the meta-GGA of Lebeda, Aschebrock and Kümmel) and PBEsol+SOC (with spin–orbit coupling), all on one structure. The junction's potential comes from a slab of 130 atoms, with about 15 Å or more of each crystal, k-points that span 38 Å or more, a Gaussian smearing of 0.1 eV and no search for lower electronic states. Each crystal's potential comes from a bulk run of its own. The plane waves fade out smoothly around 330 eV in r²SCAN, 300 eV in PBEsol, 570 eV in LAK and 300 eV in PBEsol+SOC. The conductance per area, G, is averaged over the electrons' energies at 300 K, with the atoms at rest, and is summed over 469 inequivalent k-points in r²SCAN, which the program refined. With G₁ and G₂ the perfect crystals' ballistic conductances, the specific resistance is 1/G − (1/G₁ + 1/G₂)/2, a formula that takes the arriving electrons' directions to be randomised. 1 fΩ m² is 10⁻¹⁵ Ω m². In r²SCAN, PBEsol, LAK and PBEsol+SOC we left out the program's second self-consistent run, at 300 K and on refined k-points.", "structure_found_by": "The clean boundary is flat, ordered and at 0 K. 3,854 trials on interatomic potentials, ranked by the learned potential PET-MAD, proposed its forms. r²SCAN relaxed the best in a periodic bicrystal, whose boundaries are about 14 Å apart, and this is the lowest that ended soundly, or the simplest that ties with it. It was then set between two perfect crystals at r²SCAN's lattice, which were held at the offset of that bicrystal's grains, and r²SCAN relaxed the 27 Å between them again, in a slab with about 7 Å or more of each.", "tests": "On 15 ordered grain boundaries in 11 conductors, 25 Å of each crystal in the slab changed the resistance by at most 0.5%. Relaxing a region about 10 Å thicker around each of those boundaries changed its resistance by at most 2%. As a second code, SIESTA with TBtrans repeated 200 of our smaller ordered boundaries in PBEsol, on the same structures and by the same formula. Of those, 95 had a guest, and 183 were drawn at random. It gave no result on 2 more. Our DFT code's whole resistance differed from SIESTA's by a median 1.3%, and by at most 20%.", "lab_check": "This method missed its lab check. As a share of what measured polycrystals show for each boundary crossed, which is itself uncertain by up to twofold, the median resistance of clean coincidence boundaries was about 90% in Al, 20% in Cu and 20% in Ni. Against less certain measurements it was about 50% in Au and 80% in Mo. Aluminium's coherent twin resisted 9 times as much as in its one measurement, in each of two programs. Earlier studies by this method missed too, as real boundaries in bulk metals resisted more than the calculated ones.", "results": {"r²SCAN": {"specific_resistance_fOhm_m2": 2.81, "conductance_per_fOhm_m2": 0.2107, "perfect_crystal's_ballistic_conductance_per_fOhm_m2": 0.516, "percent_of_channels_reflected": 59.1, "program's_estimate_of_the_k_sum's_error_in_the_conductance_percent": 0.7}, "PBEsol": {"specific_resistance_fOhm_m2": 2.66, "conductance_per_fOhm_m2": 0.2197, "perfect_crystal's_ballistic_conductance_per_fOhm_m2": 0.528, "percent_of_channels_reflected": 58.4, "program's_estimate_of_the_k_sum's_error_in_the_conductance_percent": 0.6}, "LAK": {"specific_resistance_fOhm_m2": 2.95, "conductance_per_fOhm_m2": 0.2034, "perfect_crystal's_ballistic_conductance_per_fOhm_m2": 0.508, "percent_of_channels_reflected": 60.0, "program's_estimate_of_the_k_sum's_error_in_the_conductance_percent": 0.7}, "PBEsol+SOC": {"specific_resistance_fOhm_m2": 2.7, "conductance_per_fOhm_m2": 0.2149, "perfect_crystal's_ballistic_conductance_per_fOhm_m2": 0.511, "percent_of_channels_reflected": 57.9, "program's_estimate_of_the_k_sum's_error_in_the_conductance_percent": 0.8}}, "range_across_methods_as_percent_of_their_mean": 10.5, "resistivity_that_one_such_boundary_across_a_line_every_10_nm_would_add_uOhm_cm": {"r²SCAN": 28.1, "PBEsol": 26.6, "LAK": 29.5, "PBEsol+SOC": 27.0}, "copper_calculated_likewise": {"boundary": "Σ5 (210)[001] symmetric tilt boundary", "specific_resistance_fOhm_m2": {"r²SCAN": 0.142, "PBEsol": 0.14, "LAK": 0.146}, "this_boundary's_over_that": {"r²SCAN": 20, "PBEsol": 19, "LAK": 20}}, "the_boundary": {"about": "In r²SCAN, for the clean boundary in the periodic bicrystal. A bond joins atoms within 3.84 Å. An atom is disturbed if its neighbours lie, as a root mean square, over a tenth of the shortest bond from their places in either grain. The grains are distorted even in their middles, so the bicrystal's two boundaries interact. ", "lattice_constants_A": [3.198, 3.198, 5.047], "energy_J_m2": 0.783, "excess_volume_A3_per_A2": 0.29, "repeat's_area_A2": 51.6, "the_boundary's_plane_is": "a glide plane", "disturbed_atoms_per_nm2": 23.3, "net_bonds_missing_per_nm2": 7.8, "shortest_distances_A": {"bicrystal": {"Hf–Hf": 2.84}, "bulk": {"Hf–Hf": 3.13}}}, "its_electrons": {"method": "r²SCAN", "percent_reflected_at_0.15_eV_below_the_Fermi_level_at_it_and_0.15_eV_above": [57, 59, 61]}, "structure": {"repeat_in_the_plane_A": [[3.1985, 0.0, 0.0], [0.0, 16.1213, 0.0]], "lower_crystal": {"fills_the_heights_below_A": 0.581, "vectors_A": [[-3.1985, 0.0, 0.0], [0.0, -16.1213, 0.0], [1.5992, 5.6911, 0.8671]], "atoms_A": [["Hf", 0.0, 10.748, 7.084], ["Hf", 1.599, 13.434, 7.084]]}, "atoms_between_A": [["Hf", 1.599, 3.136, 1.009], ["Hf", 0.0, 5.826, 0.996], ["Hf", 0.0, 8.845, 1.869], ["Hf", 1.599, 11.537, 1.877], ["Hf", 1.599, 14.54, 2.762], ["Hf", 0.0, 1.091, 2.771], ["Hf", 0.0, 4.082, 3.609], ["Hf", 1.599, 6.779, 3.587], ["Hf", 1.599, 9.803, 4.46], ["Hf", 0.0, 12.497, 4.49], ["Hf", 0.0, 15.494, 5.399], ["Hf", 1.599, 2.043, 5.405], ["Hf", 1.599, 5.029, 6.186], ["Hf", 0.0, 7.73, 6.154], ["Hf", 0.0, 10.756, 7.046], ["Hf", 1.599, 13.446, 7.107], ["Hf", 0.0, 2.996, 8.041], ["Hf", 1.599, 0.33, 8.044], ["Hf", 1.599, 8.707, 8.695], ["Hf", 0.0, 5.974, 8.718], ["Hf", 1.599, 11.687, 9.689], ["Hf", 0.0, 14.358, 9.731], ["Hf", 1.599, 3.988, 10.65], ["Hf", 0.0, 1.298, 10.704], ["Hf", 1.599, 6.976, 11.166], ["Hf", 0.0, 9.589, 11.345], ["Hf", 1.599, 15.105, 12.263], ["Hf", 0.0, 12.462, 12.386], ["Hf", 1.599, 2.443, 13.263], ["Hf", 0.0, 5.349, 13.363], ["Hf", 1.599, 8.176, 13.72], ["Hf", 0.0, 0.115, 14.615], ["Hf", 1.599, 13.409, 14.972], ["Hf", 0.0, 10.504, 15.072], ["Hf", 1.599, 4.402, 15.949], ["Hf", 0.0, 7.044, 16.072], ["Hf", 1.599, 1.529, 16.99], ["Hf", 0.0, 15.036, 17.169], ["Hf", 1.599, 9.359, 17.631], ["Hf", 0.0, 12.049, 17.685], ["Hf", 1.599, 6.297, 18.604], ["Hf", 0.0, 3.626, 18.646], ["Hf", 1.599, 14.035, 19.617], ["Hf", 0.0, 0.646, 19.64], ["Hf", 0.0, 8.391, 20.291], ["Hf", 1.599, 11.057, 20.294], ["Hf", 0.0, 5.385, 21.228], ["Hf", 1.599, 2.695, 21.289], ["Hf", 1.599, 15.791, 22.18], ["Hf", 0.0, 13.09, 22.149], ["Hf", 0.0, 10.103, 22.93], ["Hf", 1.599, 7.433, 22.935], ["Hf", 1.599, 4.436, 23.845], ["Hf", 0.0, 1.742, 23.874], ["Hf", 0.0, 14.839, 24.748], ["Hf", 1.599, 12.143, 24.726], ["Hf", 1.599, 9.152, 25.563], ["Hf", 0.0, 6.479, 25.573], ["Hf", 0.0, 3.477, 26.458], ["Hf", 1.599, 0.785, 26.466], ["Hf", 1.599, 13.887, 27.339], ["Hf", 0.0, 11.197, 27.326]], "upper_crystal": {"fills_the_heights_above_A": 27.754, "vectors_A": [[3.1985, 0.0, 0.0], [0.0, 16.1213, 0.0], [-1.5992, -5.6911, 0.8671]], "atoms_A": [["Hf", 0.0, 5.374, 21.251], ["Hf", -1.599, 2.687, 21.251]]}}, "run_times": ["r²SCAN relaxation between two leads, in our DFT code (94 atoms): 18 s on one H100.", "r²SCAN transmission in our DFT code (130 atoms): 2,179 s on 32 vCPUs (AMD EPYC 9755).", "PBEsol transmission in our DFT code (130 atoms): 956 s on 32 vCPUs (AMD EPYC).", "LAK transmission in our DFT code (130 atoms): 2,362 s on 32 vCPUs (AMD EPYC).", "PBEsol+SOC transmission in our DFT code (130 atoms): 603 s on one H100."]}